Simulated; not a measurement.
{"material": "amorphous SiO₂/largely crystalline HfO₂ with an oxide layer of 75% Nb and 25% Sc", "family": "dipole layers between amorphous silica and largely crystalline hafnia", "design": {"dopant": "Sc", "codopant": "Nb", "share": 75}, "added_cations_1e14_per_cm2": {"Nb": 5.44, "Sc": 1.81}, "method": "Learned potentials made this structure. NEP89 quenched the two films, and PET-MAD relaxed them, and then, with every mass set to 25 u, melted the middle of the stack at 5000 K, held it at 3200 K for 4.5 ps, cooled it to 1400 K in 9 ps and then to 100 K, and relaxed it. r²SCAN at 500 eV (PAW, Γ point, dipole correction) then relaxed it for up to 12 steps, towards 0.12 eV/Å. Atoms tagged 0 stayed where the potentials put them, and those tagged 2 moved as one body. The undoped stacks' and crystalline oxides' values were calculated beforehand in the DFT code, with the same PAW files. A threshold shift is the vacuum step of a blank, which is the same stack with a layer of HfO₂, less this stack's.", "check_against_measurements": "This method missed its check: for six elements, differences between mean shifts were 0.32 V off, where 0.25 was allowed and predicting no change gives 0.44. That supports a large change's direction, and not its size. The other quantities are unchecked. No measured shift was compared for Nb. Measured with Sc alone, in other stacks: −0.05 V for a whole film of its oxide, with fixed charge taken out (Adachi et al., ECS Transactions 11(4), 157, 2007).", "limits": "There is no silicon channel, gate metal or fixed charge, and the layer was put at the interface by hand. The potentials have no explicit long-range electrostatics. PET-MAD's energies favour large dipoles more than r²SCAN's do, so it probably exaggerates differences between layers. The slab's free faces can set its gap. The melt's height is fixed by an assumed volume for each oxide, which the added thickness mostly repeats.", "note": "This is one small glass. Its step scatters from glass to glass by 0.6 to 1.2 V, depending on the layer, so only the mean of many is a prediction. A state's shares are as the DFT code divides it among the atoms, and another division would give other shares.", "zero_of_the_shifts": "The blank only adds HfO₂ to HfO₂, which should shift nothing, yet its vacuum step lies 0.26 ± 0.05 V from that of the stack with no layer, for an unknown cause. So the zero of these shifts is unsure by about that much, and those from the blank were mostly more negative than the measured ones. This layer's mean shift is negative from the blank and positive from the stack with no layer, so the calculation doesn't show which way it moves a threshold.", "threshold_shift_of_all_cells_V": {"mean": -0.205, "standard_error": 0.066, "cells": 126, "mean_from_the_stack_with_no_layer": 0.056}, "r2SCAN": {"vacuum_step_hafnia_less_silica_eV": -0.803, "slab_gap_eV": 3.185, "highest_filled_state_shares": {"Si": 0.0, "O": 0.93, "Hf": 0.07, "Nb": 0.0, "Sc": 0.0}, "lowest_empty_state_shares": {"Si": 0.02, "O": 0.34, "Hf": 0.01, "Nb": 0.63, "Sc": 0.0}, "threshold_shift_V": -0.616, "largest_force_left_eV_per_angstrom": 0.239, "dopants": {"Nb": {"effective_coordination_number": 4.59, "oxygen_bond_angstrom": 1.914, "share_of_its_oxygens_on_Si": 0.38, "share_of_its_oxygens_on_Hf": 0.5}, "Sc": {"effective_coordination_number": 4.67, "oxygen_bond_angstrom": 2.086, "share_of_its_oxygens_on_Si": 0.12, "share_of_its_oxygens_on_Hf": 0.75}}, "Si_O_Si_bridges": 40, "oxygens_on_one_Si": 16, "O_O_bonds": 0}, "structure_from_the_learned_potentials": {"cell_angstrom": [10.5, 10.5, 30.0], "elements": "Si O O Si Si Si Si O O Si Si O Si O O O O O O Si O O Si O O O O Si O Si O Si O O O O O O Si O O O Si O Si O Si Si O Si O Si Si O O Si O O O O O O O Si O Si O O O O O O O O O Hf Hf Hf O O O Hf O Hf O Hf O Hf Hf Hf O O O Hf O O Hf Hf O O Hf Hf O O O Hf O O Hf O O Hf O O O O O Hf Hf O O Hf O O Hf O O Hf Hf O O O O O O O O O O O Hf O O O O Nb O O O O Nb O O Nb O O O O Sc Nb Sc O O O Nb O O O O Nb", "tags": "00011000001101010111011001100101111101110100111110001101111001001010101012121222221222212211211211212121112211121121212211221222211121121121112211111111111111111111111111", "positions_angstrom": [[0.76, 0.581, 6.15], [4.452, 4.374, 8.316], [8.65, 3.185, 7.039], [3.701, 3.082, 12.219], [9.032, 5.661, 10.18], [4.683, 7.5, 6.849], [5.706, 1.906, 6.242], [0.191, 9.733, 6.856], [2.17, 0.05, 5.497], [8.631, 1.666, 6.45], [4.466, 9.819, 11.365], [2.985, 10.47, 11.632], [9.533, 9.768, 7.999], [4.636, 7.088, 13.027], [4.379, 6.017, 6.236], [1.42, 7.267, 12.585], [1.183, 1.844, 7.075], [2.25, 2.547, 11.865], [8.719, 5.193, 11.68], [9.774, 10.308, 11.11], [5.341, 3.475, 5.978], [5.338, 10.46, 10.096], [7.594, 4.558, 12.648], [3.704, 10.429, 7.752], [3.813, 7.754, 8.205], [6.807, 1.104, 13.982], [10.325, 6.614, 10.366], [9.352, 4.511, 7.643], [2.787, 3.875, 6.339], [1.373, 7.652, 14.199], [4.206, 8.718, 5.859], [6.16, 5.115, 19.684], [9.903, 10.032, 9.53], [7.466, 5.141, 14.123], [7.877, 2.956, 12.58], [9.458, 1.27, 14.011], [7.197, 1.58, 5.7], [4.659, 1.898, 12.733], [3.6, 3.371, 9.312], [6.214, 4.992, 11.832], [8.646, 0.603, 7.692], [4.162, 3.78, 10.797], [1.56, 3.396, 7.286], [2.054, 3.38, 8.832], [3.272, 7.603, 9.73], [0.32, 6.699, 14.957], [0.666, 7.704, 11.198], [5.228, 1.456, 14.228], [10.15, 8.86, 11.733], [7.62, 7.162, 7.998], [9.89, 1.242, 5.457], [4.726, 0.668, 8.782], [8.13, 1.436, 13.077], [3.682, 4.472, 13.081], [8.622, 8.436, 7.995], [1.843, 1.013, 12.166], [7.717, 6.554, 9.573], [3.786, 1.786, 9.465], [7.385, 1.151, 17.06], [9.582, 4.357, 9.239], [0.354, 4.46, 7.007], [1.075, 6.758, 19.755], [4.675, 0.869, 5.522], [4.265, 4.461, 6.691], [0.462, 0.842, 11.395], [3.661, 10.243, 6.127], [4.291, 8.356, 10.713], [8.454, 5.859, 7.414], [1.779, 8.142, 10.059], [5.608, 1.663, 7.859], [8.418, 0.434, 11.784], [6.298, 7.531, 7.111], [9.829, 9.97, 18.645], [6.606, 1.546, 24.541], [7.214, 8.792, 17.439], [5.168, 1.545, 23.015], [6.118, 1.513, 18.933], [10.424, 5.04, 23.011], [6.28, 10.294, 22.728], [9.051, 5.039, 24.479], [3.755, 6.8, 22.536], [10.418, 1.544, 23.012], [9.403, 9.664, 15.722], [5.166, 8.546, 23.021], [3.753, 10.298, 22.533], [7.754, 10.293, 24.113], [9.013, 3.284, 22.528], [2.916, 6.688, 20.57], [7.756, 6.792, 24.113], [7.757, 3.289, 24.111], [4.872, 10.12, 18.75], [10.214, 8.582, 20.854], [3.795, 8.55, 24.493], [0.159, 6.075, 16.811], [1.026, 9.218, 14.466], [9.006, 6.794, 22.529], [3.508, 10.285, 20.371], [8.909, 10.117, 20.494], [1.354, 8.545, 24.54], [4.173, 8.724, 16.442], [2.504, 6.794, 24.118], [9.161, 3.336, 20.378], [6.289, 3.293, 22.72], [2.304, 8.718, 20.626], [7.795, 2.642, 19.068], [3.521, 3.216, 20.299], [1.04, 3.292, 22.72], [6.612, 5.04, 24.541], [4.68, 3.683, 16.819], [5.119, 1.606, 20.717], [6.229, 6.424, 18.732], [2.505, 3.292, 24.114], [2.142, 5.507, 17.074], [4.977, 8.626, 20.886], [1.033, 6.794, 22.727], [3.732, 7.159, 18.748], [1.031, 10.295, 22.727], [9.355, 6.724, 20.237], [2.501, 10.296, 24.117], [9.047, 8.544, 24.484], [0.638, 3.874, 16.147], [3.633, 0.075, 17.045], [3.796, 1.545, 24.489], [3.762, 3.291, 22.532], [6.17, 8.411, 19.254], [6.281, 6.795, 22.73], [1.36, 5.042, 24.54], [10.418, 8.545, 23.013], [5.173, 5.042, 23.016], [10.155, 4.986, 20.934], [9.804, 1.46, 20.858], [7.724, 4.983, 20.194], [9.003, 10.295, 22.526], [5.346, 3.785, 18.955], [2.528, 1.553, 20.489], [6.607, 8.544, 24.543], [7.243, 10.448, 19.508], [7.818, 8.159, 20.342], [1.354, 1.548, 24.542], [8.838, 5.139, 16.694], [0.97, 8.634, 18.96], [4.748, 1.699, 17.46], [3.8, 5.043, 24.485], [9.047, 1.539, 24.486], [2.453, 4.774, 20.628], [0.329, 0.432, 15.076], [6.217, 7.8, 14.988], [5.056, 5.225, 20.887], [1.484, 7.891, 17.157], [4.749, 5.714, 16.364], [1.079, 2.674, 17.367], [10.269, 3.321, 18.616], [5.202, 9.59, 12.775], [3.296, 6.909, 16.942], [3.442, 6.101, 10.323], [1.606, 1.023, 13.754], [6.647, 3.867, 16.653], [2.341, 10.147, 18.544], [7.046, 5.729, 15.925], [4.504, 5.722, 11.9], [8.488, 3.071, 17.152], [9.973, 1.512, 16.666], [2.792, 3.173, 18.118], [2.92, 7.456, 14.781], [4.749, 8.561, 14.44], [1.88, 1.052, 16.332], [4.545, 0.151, 14.979], [4.756, 2.744, 15.086], [9.674, 7.169, 18.295], [8.446, 10.123, 17.228]]}, "structure_after_r2SCAN": {"cell_angstrom": [10.5, 10.5, 30.0], "elements": "Si O O Si Si Si Si O O Si Si O Si O O O O O O Si O O Si O O O O Si O Si O Si O O O O O O Si O O O Si O Si O Si Si O Si O Si Si O O Si O O O O O O O Si O Si O O O O O O O O O Hf Hf Hf O O O Hf O Hf O Hf O Hf Hf Hf O O O Hf O O Hf Hf O O Hf Hf O O O Hf O O Hf O O Hf O O O O O Hf Hf O O Hf O O Hf O O Hf Hf O O O O O O O O O O O Hf O O O O Nb O O O O Nb O O Nb O O O O Sc Nb Sc O O O Nb O O O O Nb", "tags": "00011000001101010111011001100101111101110100111110001101111001001010101012121222221222212211211211212121112211121121212211221222211121121121112211111111111111111111111111", "positions_angstrom": [[0.76, 0.581, 6.15], [4.452, 4.374, 8.316], [8.65, 3.185, 7.039], [3.841, 3.011, 12.286], [9.067, 5.663, 10.192], [4.683, 7.5, 6.849], [5.706, 1.906, 6.242], [0.191, 9.733, 6.856], [2.17, 0.05, 5.497], [8.631, 1.666, 6.45], [4.645, 9.835, 11.254], [3.156, 10.463, 11.45], [9.533, 9.768, 7.999], [5.293, 6.986, 12.794], [4.379, 6.017, 6.236], [1.607, 6.973, 12.566], [1.183, 1.844, 7.075], [2.36, 2.48, 12.107], [8.828, 5.167, 11.689], [9.997, 10.233, 11.079], [5.341, 3.475, 5.978], [5.492, 10.503, 10.008], [7.913, 4.329, 12.725], [3.704, 10.429, 7.752], [3.813, 7.754, 8.205], [7.045, 1.024, 13.914], [10.335, 6.649, 10.385], [9.352, 4.511, 7.643], [2.787, 3.875, 6.339], [1.849, 7.159, 14.199], [4.206, 8.718, 5.859], [6.794, 4.433, 19.514], [10.001, 9.918, 9.512], [7.831, 4.93, 14.191], [8.426, 2.791, 12.66], [9.707, 0.867, 14.069], [7.197, 1.58, 5.7], [4.849, 1.816, 12.678], [3.606, 3.353, 9.313], [6.454, 4.488, 11.921], [8.646, 0.603, 7.692], [4.187, 3.68, 10.809], [1.56, 3.396, 7.286], [2.054, 3.38, 8.832], [3.467, 7.51, 9.769], [0.939, 6.054, 14.964], [0.842, 7.567, 11.25], [5.459, 1.275, 14.121], [10.527, 8.87, 11.792], [7.62, 7.162, 7.998], [9.89, 1.242, 5.457], [4.726, 0.668, 8.782], [8.448, 1.232, 13.107], [3.935, 4.413, 13.117], [8.622, 8.436, 7.995], [1.992, 0.907, 12.074], [7.734, 6.541, 9.58], [3.755, 1.762, 9.45], [7.828, 0.42, 16.905], [9.582, 4.357, 9.239], [0.354, 4.46, 7.007], [1.897, 6.017, 19.448], [4.675, 0.869, 5.522], [4.265, 4.461, 6.691], [0.633, 0.862, 11.239], [3.661, 10.243, 6.127], [4.468, 8.38, 10.638], [8.454, 5.859, 7.414], [1.951, 7.922, 10.106], [5.608, 1.663, 7.859], [8.631, 0.28, 11.772], [6.298, 7.531, 7.111], [10.335, 9.181, 18.424], [7.244, 0.841, 24.356], [7.726, 7.938, 17.21], [5.806, 0.84, 22.83], [6.657, 0.856, 18.713], [11.061, 4.335, 22.826], [6.918, 9.588, 22.543], [9.689, 4.334, 24.294], [4.392, 6.095, 22.35], [11.056, 0.839, 22.827], [9.716, 9.103, 15.495], [5.803, 7.841, 22.835], [4.39, 9.593, 22.347], [8.391, 9.588, 23.928], [9.65, 2.579, 22.342], [3.713, 6.053, 20.327], [8.394, 6.087, 23.928], [8.394, 2.584, 23.926], [5.424, 9.518, 18.557], [10.807, 7.838, 20.642], [4.432, 7.845, 24.308], [0.939, 5.273, 16.757], [1.516, 8.694, 14.625], [9.644, 6.089, 22.343], [4.083, 9.62, 20.203], [9.467, 9.374, 20.287], [1.992, 7.84, 24.355], [4.77, 8.32, 16.184], [3.141, 6.089, 23.932], [9.756, 2.621, 20.209], [6.927, 2.588, 22.534], [2.917, 8.015, 20.472], [8.354, 1.95, 18.915], [4.089, 2.495, 20.184], [1.677, 2.587, 22.535], [7.25, 4.335, 24.355], [5.042, 3.326, 16.801], [5.688, 0.898, 20.548], [6.971, 5.653, 18.459], [3.143, 2.587, 23.929], [3.198, 4.749, 16.77], [5.557, 7.906, 20.697], [1.67, 6.089, 22.542], [4.583, 6.686, 18.48], [1.668, 9.59, 22.541], [9.88, 5.99, 20.076], [3.139, 9.59, 23.932], [9.684, 7.839, 24.298], [1.396, 3.234, 16.072], [4.139, -0.412, 16.906], [4.434, 0.84, 24.304], [4.399, 2.586, 22.346], [6.678, 7.691, 19.029], [6.919, 6.09, 22.544], [1.997, 4.337, 24.355], [11.055, 7.84, 22.828], [5.81, 4.337, 22.831], [10.772, 4.29, 20.745], [10.363, 0.724, 20.648], [8.334, 4.272, 20.067], [9.64, 9.59, 22.341], [5.895, 3.132, 18.881], [3.07, 0.845, 20.392], [7.244, 7.838, 24.358], [7.814, 9.712, 19.244], [8.356, 7.425, 20.132], [1.992, 0.843, 24.356], [9.55, 4.364, 16.627], [1.58, 7.9, 18.825], [5.251, 1.21, 17.309], [4.438, 4.338, 24.3], [9.684, 0.834, 24.3], [3.191, 4.146, 20.516], [0.657, -0.11, 14.996], [6.89, 8.209, 14.551], [5.732, 4.732, 20.701], [2.174, 7.078, 17.046], [5.551, 5.352, 16.164], [1.642, 1.979, 17.295], [10.854, 2.685, 18.5], [5.452, 9.658, 12.607], [4.028, 6.435, 16.634], [3.844, 6.04, 10.338], [1.776, 0.538, 13.618], [7.142, 3.294, 16.607], [2.874, 9.486, 18.394], [7.711, 5.152, 16.152], [4.89, 5.508, 11.886], [8.949, 2.413, 16.983], [10.45, 0.888, 16.607], [3.298, 2.505, 18.106], [3.45, 6.969, 14.587], [5.264, 8.458, 14.182], [2.328, 0.426, 16.213], [4.814, -0.06, 14.85], [4.973, 2.513, 15.051], [10.341, 6.385, 18.168], [8.862, 9.377, 17.087]]}, "run_times": ["melt and quench of 2 cells with the learned potential PET-MAD, 64 runs (170 atoms): 2,147 to 6,907 s each on 4 vCPUs (AMD EPYC, Intel Xeon).", "r²SCAN relaxation, 126 runs (170 atoms): 148 to 974 s each on 16 vCPUs (AMD EPYC, Intel Xeon).", "HSE06 single point, 4 runs (170 atoms): 543 to 800 s each on 16 vCPUs (AMD EPYC, Intel Xeon)."]}